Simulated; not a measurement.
{"material": "amorphous SiO₂/largely crystalline HfO₂ with an oxide layer of 50% Mg and 50% Ti", "family": "dipole layers between amorphous silica and largely crystalline hafnia", "design": {"dopant": "Mg", "codopant": "Ti", "share": 50}, "added_cations_1e14_per_cm2": {"Mg": 3.63, "Ti": 3.63}, "method": "Learned potentials made this structure. NEP89 quenched the two films, and PET-MAD relaxed them, and then, with every mass set to 25 u, melted the middle of the stack at 5000 K, held it at 3200 K for 4.5 ps, cooled it to 1400 K in 9 ps and then to 100 K, and relaxed it. r²SCAN at 500 eV (PAW, Γ point, dipole correction) then relaxed it for up to 12 steps, towards 0.12 eV/Å. Atoms tagged 0 stayed where the potentials put them, and those tagged 2 moved as one body. The undoped stacks' and crystalline oxides' values were calculated beforehand in the DFT code, with the same PAW files. A threshold shift is the vacuum step of a blank, which is the same stack with a layer of HfO₂, less this stack's.", "check_against_measurements": "This method missed its check: for six elements, differences between mean shifts were 0.32 V off, where 0.25 was allowed and predicting no change gives 0.44. That supports a large change's direction, and not its size. The other quantities are unchecked. Measured with Ti alone, in other stacks: about +0.25 V for 1 nm of its oxide (Maeng et al., Applied Physics Letters 96, 082905, 2010).", "limits": "There is no silicon channel, gate metal or fixed charge, and the layer was put at the interface by hand. The potentials have no explicit long-range electrostatics. PET-MAD's energies favour large dipoles more than r²SCAN's do, so it probably exaggerates differences between layers. The slab's free faces can set its gap. The melt's height is fixed by an assumed volume for each oxide, which the added thickness mostly repeats.", "note": "This is one small glass. Its step scatters from glass to glass by 0.6 to 1.2 V, depending on the layer, so only the mean of many is a prediction. A state's shares are as the DFT code divides it among the atoms, and another division would give other shares.", "zero_of_the_shifts": "The blank only adds HfO₂ to HfO₂, which should shift nothing, yet its vacuum step lies 0.26 ± 0.05 V from that of the stack with no layer, for an unknown cause. So the zero of these shifts is unsure by about that much, and those from the blank were mostly more negative than the measured ones. This layer's mean shift is negative from the blank and positive from the stack with no layer, so the calculation doesn't show which way it moves a threshold.", "threshold_shift_of_all_cells_V": {"mean": -0.203, "standard_error": 0.084, "cells": 128, "mean_from_the_stack_with_no_layer": 0.062}, "r2SCAN": {"vacuum_step_hafnia_less_silica_eV": -2.146, "slab_gap_eV": 2.879, "highest_filled_state_shares": {"Si": 0.01, "O": 0.94, "Hf": 0.0, "Mg": 0.01, "Ti": 0.04}, "lowest_empty_state_shares": {"Si": 0.0, "O": 0.22, "Hf": 0.04, "Mg": 0.0, "Ti": 0.73}, "threshold_shift_V": 0.618, "largest_force_left_eV_per_angstrom": 0.086, "dopants": {"Mg": {"effective_coordination_number": 4.16, "oxygen_bond_angstrom": 2.005, "share_of_its_oxygens_on_Si": 0.56, "share_of_its_oxygens_on_Hf": 0.5}, "Ti": {"effective_coordination_number": 3.7, "oxygen_bond_angstrom": 1.816, "share_of_its_oxygens_on_Si": 0.53, "share_of_its_oxygens_on_Hf": 0.27}}, "Si_O_Si_bridges": 38, "oxygens_on_one_Si": 20, "O_O_bonds": 0}, "structure_from_the_learned_potentials": {"cell_angstrom": [10.5, 10.5, 29.0], "elements": "Si O O O O O O O O O Si O Si O O Si Si Si O O O O Si O O O O O Si O O Si O O O Si Si O O O O O O O O Si O Si O O Si Si Si O Si Si Si Si O O Si O O Si O O O Si O O Si O O O Hf Hf Hf O O Hf Hf O O O O Hf O O O Hf O O Hf O O O Hf O O Hf Hf Hf O Hf O O O O Hf O Hf O O O Hf Hf O O O O Hf O Hf O Hf O O O O Hf O O O O O O O Hf O O O O Hf Hf O Mg O O O O Ti O Mg O O Ti O O Ti Mg Ti O Mg O", "tags": "10111111100010110000100100100100111111000100100010111111100011001100011121121111111122221112121212122121122122222111212221212212122211211121122211111111111111111111", "positions_angstrom": [[7.073, 0.038, 16.548], [1.604, 3.578, 8.85], [8.931, 1.875, 9.62], [9.858, 6.501, 11.957], [3.049, 10.326, 17.485], [5.611, 9.4, 10.744], [6.634, 0.845, 12.263], [3.88, 6.485, 10.846], [2.994, 9.643, 10.35], [5.848, 6.997, 9.213], [1.526, 3.075, 7.317], [8.261, 9.441, 5.586], [8.452, 5.851, 11.389], [1.726, 1.472, 7.252], [9.669, 2.366, 16.529], [0.14, 1.196, 15.747], [8.939, 3.014, 6.232], [4.393, 4.19, 7.259], [9.164, 0.213, 7.709], [5.529, 4.785, 6.201], [1.656, 1.619, 16.161], [5.599, 0.946, 6.414], [9.341, 0.075, 6.091], [8.914, 2.294, 12.256], [7.541, 5.536, 7.77], [2.897, 3.779, 6.653], [9.208, 10.268, 12.772], [0.413, 10.182, 5.829], [8.28, 0.438, 9.029], [10.316, 10.151, 16.038], [4.138, 5.215, 8.492], [7.196, 8.347, 6.218], [8.799, 4.392, 10.699], [8.356, 9.839, 10.159], [1.084, 7.79, 10.221], [9.276, 2.87, 10.818], [2.155, 8.645, 9.325], [4.025, 8.378, 12.825], [1.435, 9.415, 8.069], [3.192, 10.084, 6.181], [8.231, 4.339, 5.529], [7.599, 0.587, 15.163], [5.116, 2.912, 7.955], [6.744, 0.899, 8.744], [8.218, 6.787, 10.07], [7.1, 5.345, 6.211], [7.702, 2.66, 7.256], [7.386, 6.855, 8.714], [4.537, 1.359, 10.407], [7.171, 6.848, 5.53], [1.652, 3.65, 10.457], [4.3, 6.598, 9.293], [4.229, 2.244, 11.74], [1.244, 5.175, 10.735], [4.507, 10.283, 10.007], [6.959, 7.706, 16.173], [2.923, 0.583, 16.055], [1.708, 10.411, 6.813], [7.702, 8.119, 7.748], [9.097, 1.572, 5.44], [3.52, 6.889, 12.371], [4.241, 1.46, 15.879], [4.488, 10.1, 8.41], [6.295, 1.896, 7.553], [3.237, 7.633, 8.64], [7.272, 8.723, 13.13], [5.653, 8.899, 6.236], [4.717, 10.113, 6.801], [10.487, 3.394, 6.743], [2.992, 3.221, 11.234], [0.855, 6.615, 11.343], [1.912, 6.86, 12.567], [4.684, 5.896, 23.56], [1.162, 5.956, 19.811], [2.403, 0.561, 19.361], [6.123, 9.4, 22.033], [5.033, 2.754, 17.111], [7.017, 3.798, 17.481], [8.885, 9.52, 19.786], [7.512, 0.592, 19.419], [2.51, 7.748, 19.415], [5.301, 3.227, 12.48], [6.343, 2.378, 19.916], [6.605, 5.828, 19.842], [2.243, 5.898, 23.508], [0.873, 2.399, 22.028], [9.935, 9.398, 23.559], [5.008, 0.649, 21.742], [3.733, 5.938, 19.848], [5.079, 6.086, 18.37], [8.442, 8.153, 15.874], [10.257, 7.649, 21.745], [5.87, 4.576, 13.819], [5.01, 7.647, 21.746], [6.1, 9.197, 16.416], [10.259, 4.149, 21.744], [10.232, 9.31, 18.08], [2.243, 2.399, 23.501], [9.404, 4.49, 18.831], [8.789, 4.147, 23.136], [6.126, 2.398, 22.038], [7.613, 3.909, 19.478], [9.935, 5.898, 23.559], [7.711, 7.863, 19.512], [4.16, 4.442, 17.859], [5.009, 4.147, 21.745], [2.284, 0.646, 21.546], [7.69, 3.638, 14.549], [0.874, 5.899, 22.033], [2.243, 9.402, 23.506], [3.537, 4.146, 23.134], [7.494, 2.401, 23.515], [7.537, 4.144, 21.552], [3.555, 2.241, 18.81], [2.71, 4.12, 19.398], [0.144, 5.954, 17.958], [7.536, 0.654, 21.552], [8.269, 10.257, 17.63], [7.536, 7.648, 21.552], [4.684, 9.397, 23.557], [3.537, 0.646, 23.131], [6.768, 7.173, 17.735], [6.123, 5.897, 22.035], [6.251, 6.68, 15.165], [3.538, 7.647, 23.135], [7.493, 9.402, 23.506], [6.297, 9.366, 19.705], [2.287, 4.15, 21.547], [1.063, 9.268, 19.821], [8.788, 7.648, 23.135], [9.937, 2.397, 23.556], [10.257, 0.648, 21.741], [9.32, 7.364, 18.523], [1.176, 7.723, 17.739], [4.684, 2.396, 23.56], [1.302, 2.525, 19.972], [0.447, 2.668, 11.017], [0.004, 2.68, 18.451], [7.494, 5.899, 23.508], [7.224, 5.778, 12.452], [8.82, 2.158, 19.43], [2.286, 7.648, 21.551], [0.874, 9.398, 22.032], [8.789, 0.648, 23.136], [0.53, 0.708, 18.374], [5.965, 7.428, 13.332], [3.589, 9.484, 19.766], [4.48, 5.956, 13.273], [5.169, 3.841, 15.459], [0.009, 1.636, 14.214], [2.978, 10.013, 13.04], [6.206, 0.979, 17.622], [4.767, 9.446, 18.106], [1.36, 10.331, 12.405], [4.009, 7.631, 17.94], [8.459, 3.87, 16.148], [3.74, 1.118, 12.815], [1.346, 4.194, 17.898], [10.401, 0.982, 12.547], [7.591, 1.795, 13.594], [7.194, 9.841, 11.69], [9.52, 5.25, 16.294], [8.686, 9.372, 14.415], [2.743, 10.031, 14.844]]}, "structure_after_r2SCAN": {"cell_angstrom": [10.5, 10.5, 29.0], "elements": "Si O O O O O O O O O Si O Si O O Si Si Si O O O O Si O O O O O Si O O Si O O O Si Si O O O O O O O O Si O Si O O Si Si Si O Si Si Si Si O O Si O O Si O O O Si O O Si O O O Hf Hf Hf O O Hf Hf O O O O Hf O O O Hf O O Hf O O O Hf O O Hf Hf Hf O Hf O O O O Hf O Hf O O O Hf Hf O O O O Hf O Hf O Hf O O O O Hf O O O O O O O Hf O O O O Hf Hf O Mg O O O O Ti O Mg O O Ti O O Ti Mg Ti O Mg O", "tags": "10111111100010110000100100100100111111000100100010111111100011001100011121121111111122221112121212122121122122222111212221212212122211211121122211111111111111111111", "positions_angstrom": [[7.098, -0.14, 16.501], [1.604, 3.578, 8.85], [8.943, 1.858, 9.619], [9.845, 6.479, 11.962], [3.056, 10.12, 17.436], [5.588, 9.349, 10.734], [6.631, 0.748, 12.271], [3.872, 6.459, 10.84], [2.991, 9.613, 10.352], [5.848, 6.997, 9.213], [1.526, 3.075, 7.317], [8.261, 9.441, 5.586], [8.447, 5.812, 11.395], [1.726, 1.472, 7.252], [9.65, 2.148, 16.516], [0.135, 1.005, 15.724], [8.939, 3.014, 6.232], [4.393, 4.19, 7.259], [9.164, 0.213, 7.709], [5.529, 4.785, 6.201], [1.639, 1.44, 16.175], [5.599, 0.946, 6.414], [9.341, 0.075, 6.091], [8.921, 2.163, 12.244], [7.541, 5.536, 7.77], [2.897, 3.779, 6.653], [9.24, 10.105, 12.742], [0.413, 10.182, 5.829], [8.28, 0.438, 9.029], [10.327, 9.956, 16.02], [4.138, 5.215, 8.492], [7.196, 8.347, 6.218], [8.792, 4.34, 10.755], [8.35, 9.823, 10.147], [1.069, 7.77, 10.21], [9.289, 2.823, 10.838], [2.146, 8.629, 9.316], [4.04, 8.31, 12.826], [1.435, 9.415, 8.069], [3.192, 10.084, 6.181], [8.231, 4.339, 5.529], [7.64, 0.424, 15.129], [5.116, 2.912, 7.955], [6.744, 0.899, 8.744], [8.211, 6.745, 10.077], [7.1, 5.345, 6.211], [7.702, 2.66, 7.256], [7.386, 6.855, 8.714], [4.536, 1.323, 10.412], [7.171, 6.848, 5.53], [1.645, 3.637, 10.454], [4.301, 6.592, 9.287], [4.205, 2.209, 11.732], [1.234, 5.158, 10.74], [4.499, 10.253, 10.0], [6.95, 7.537, 16.136], [2.911, 0.41, 16.023], [1.708, 10.411, 6.813], [7.702, 8.119, 7.748], [9.097, 1.572, 5.44], [3.504, 6.832, 12.366], [4.234, 1.282, 15.848], [4.488, 10.1, 8.41], [6.295, 1.896, 7.553], [3.237, 7.628, 8.638], [7.253, 8.623, 13.111], [5.653, 8.899, 6.236], [4.717, 10.113, 6.801], [10.487, 3.394, 6.743], [2.982, 3.196, 11.23], [0.84, 6.599, 11.335], [1.895, 6.843, 12.563], [4.71, 5.666, 23.521], [1.184, 5.735, 19.775], [2.425, 0.348, 19.319], [6.149, 9.169, 21.994], [5.059, 2.583, 17.036], [7.046, 3.611, 17.451], [8.897, 9.308, 19.751], [7.523, 0.387, 19.374], [2.518, 7.524, 19.373], [5.306, 3.173, 12.456], [6.365, 2.166, 19.881], [6.618, 5.605, 19.799], [2.268, 5.668, 23.47], [0.898, 2.168, 21.989], [9.96, 9.168, 23.521], [5.034, 0.419, 21.703], [3.761, 5.715, 19.81], [5.087, 5.869, 18.326], [8.438, 7.954, 15.818], [10.283, 7.418, 21.706], [5.882, 4.52, 13.788], [5.035, 7.417, 21.708], [6.102, 9.03, 16.37], [10.284, 3.919, 21.705], [10.246, 9.097, 18.044], [2.268, 2.168, 23.462], [9.442, 4.279, 18.844], [8.814, 3.916, 23.098], [6.151, 2.168, 21.999], [7.64, 3.694, 19.444], [9.96, 5.667, 23.521], [7.721, 7.663, 19.469], [4.162, 4.229, 17.814], [5.034, 3.917, 21.707], [2.31, 0.416, 21.507], [7.713, 3.518, 14.503], [0.899, 5.669, 21.995], [2.268, 9.172, 23.468], [3.562, 3.915, 23.095], [7.519, 2.17, 23.477], [7.562, 3.913, 21.514], [3.582, 2.023, 18.795], [2.726, 3.897, 19.352], [0.153, 5.735, 17.921], [7.562, 0.423, 21.514], [8.264, 10.01, 17.601], [7.561, 7.418, 21.513], [4.709, 9.167, 23.518], [3.562, 0.416, 23.093], [6.762, 6.999, 17.695], [6.148, 5.666, 21.997], [6.226, 6.519, 15.131], [3.563, 7.416, 23.096], [7.519, 9.171, 23.468], [6.305, 9.162, 19.67], [2.312, 3.919, 21.509], [1.079, 9.036, 19.792], [8.813, 7.417, 23.097], [9.962, 2.166, 23.518], [10.283, 0.417, 21.703], [9.332, 7.143, 18.499], [1.187, 7.5, 17.703], [4.709, 2.165, 23.521], [1.321, 2.312, 19.933], [0.45, 2.655, 11.023], [0.021, 2.465, 18.418], [7.519, 5.669, 23.47], [7.22, 5.714, 12.458], [8.836, 1.945, 19.393], [2.311, 7.417, 21.512], [0.899, 9.168, 21.993], [8.814, 0.417, 23.098], [0.538, 0.486, 18.367], [5.913, 7.371, 13.333], [3.598, 9.262, 19.726], [4.436, 5.863, 13.269], [5.219, 3.693, 15.418], [0.015, 1.466, 14.2], [2.981, 9.95, 12.99], [6.262, 0.832, 17.563], [4.766, 9.222, 18.069], [1.373, 10.246, 12.328], [4.02, 7.41, 17.907], [8.464, 3.671, 16.11], [3.71, 1.084, 12.812], [1.356, 3.978, 17.86], [10.391, 0.842, 12.514], [7.603, 1.675, 13.589], [7.177, 9.75, 11.667], [9.531, 5.039, 16.277], [8.721, 9.176, 14.364], [2.692, 9.9, 14.787]]}, "run_times": ["melt and quench of 2 cells with the learned potential PET-MAD, 64 runs (164 atoms): 3,174 to 5,339 s each on 4 vCPUs (AMD EPYC, Intel Xeon).", "r²SCAN relaxation, 128 runs (164 atoms): 105 to 850 s each on 16 vCPUs (AMD EPYC, Intel Xeon).", "HSE06 single point, 4 runs (164 atoms): 424 to 1,184 s each on 16 vCPUs (AMD EPYC, Intel Xeon)."]}